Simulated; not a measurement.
{"formula": "YFe2Ge2", "space_group": "I4/mmm", "property": "pair of antisites", "of": {"defect": "Fe and Ge on each other's sites", "charge": 0}, "method": {"name": "r²SCAN supercell, relaxed in a fixed cell", "program": "dft", "known_error": "It wasn't checked against measurement; in our tests larger cells changed it by up to 0.52 eV, and may change it by more where the two atoms aren't neighbours or leave their sites."}, "notes": ["Two nearby atoms of unlike elements, from among Fe, Ge and Y, were exchanged in a ferromagnetic supercell of 60 atoms that repeats every 10.9 Å, and all atoms were relaxed in the fixed cell.", "The remaining notes are on the crystal's structure and ground state.", "r²SCAN can give a metal moments that are too large, or that the real one lacks, and can choose the wrong order."], "structure": {"cell": {"a": 3.919, "c": 10.878}, "sites": [["Y", "2a", 0, 0, 0], ["Fe", "4d", 0, 0.5, 0.25], ["Ge", "4e", 0, 0, 0.3857]], "relaxed_in": "r²SCAN", "starting_structure": "a calculated one from the Materials Project"}, "values": {"energy_to_exchange_two_nearby_atoms_eV": 2.3}, "ground_state": {"method": "r²SCAN", "program": "dft", "energy_above_hull_meV_per_atom": 0, "magnetic_order": "ferromagnetic"}, "notes_on_the_results": {"notes": ["The cheapest pair that stays exchanged is Fe–Ge (2.45 Å), whose exchange takes 2.30 eV.", "The mean distance to the atoms that were nearest to each site goes from 2.45 to 2.53 Å with Ge on Fe's site (3 Ge and 1 Fe, which end at 2.35 to 2.60 Å) and from 2.46 to 2.39 Å with Fe on Ge's site (2 Ge and 3 Fe).", "The exchanged atoms' moments: Fe +2.5 μB, against +2.8 on its own site. Each is counted in a sphere whose size follows the atom's shortest bond, so part of a change can come from that. It changes the crystal's net moment by −0.36 μB.", "A learned potential (PET-OMat) gave DFT its first guesses, and found no other low minimum by pushing the atoms around this pair, leaving aside any in which it goes back. Also relaxed: Ge–Y (4.20 Å), 4.39 eV higher. Ge–Y (3.04 Å) doesn't count, since on relaxing one of the two atoms goes back to its own site. A further pair was relaxed only with that potential, which puts Fe–Y (3.35 Å) higher, though it can misrank them."]}, "run_times": {"this_property": ["The learned potential PET-OMat, relaxations of a supercell with an antisite pair, 2 runs (60 atoms): 37 s (3 defect positions) and 42 s (1 defect position) on 16 vCPUs (AMD EPYC).", "r²SCAN relaxation in a fixed cell, 5 runs (60 atoms, 16 k-points, spin-polarised): from 77 s (5 steps) to 6.7 min (18 steps) on 16 vCPUs (AMD EPYC), summing to 15 min.", "r²SCAN single point, 3 runs (60 atoms, spin-polarised): from 2.1 min (16 k-points) to 10 min (144 k-points) on 16 vCPUs (AMD EPYC), summing to 18 min.", "r²SCAN single point, 2 runs (5 atoms, spin-polarised): 7 s (192 k-points) and 18 s (1,728 k-points) on 4 vCPUs (AMD EPYC).", "Together these used 9.2 vCPU-hours.", "Its runs, timed or not, include those on the perfect crystal."]}}